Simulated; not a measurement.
{"formula": "La3YO6", "space_group": "R-3", "property": "shifts of the vibrations at Γ with pressure", "method": {"name": "harmonic modes at Γ, from force constants by perturbation theory in r²SCAN, in cells with 2% less and more volume, with the shape and atoms relaxed", "program": "The DFT code, with our own scripts for the modes and their slopes", "known_error": "In our tests on 14 insulators without moments, half of 62 measured slopes, all under 10 cm⁻¹ per GPa, were met within 0.4, and nine in ten within 1.1."}, "notes": ["A Grüneisen parameter is −d ln ν/d ln V, and a slope is that times the frequency over the bulk modulus, both at zero pressure and 0 K.", "In our tests, two codes' Grüneisen parameters differed by up to 0.15 for lines above 170 cm⁻¹, and mostly by up to 0.4 for those from 90 to 150, and none under 90 was compared. For a line near 90 cm⁻¹ that pressure softens fast, they were −5.9 and −4.4.", "Polar modes are taken at their transverse frequencies.", "The remaining notes are on the crystal's structure and ground state.", "The gap in r²SCAN is typically 20 to 30% too narrow, by our tests."], "caution": "The crystal's structure or ground state is in some doubt; see the notes after the results.", "values": {"highest_mode_slope_cm-1_per_GPa": 5.4, "highest_mode_gruneisen_parameter": 1.21, "least_gruneisen_parameter_of_modes_from_50_cm-1": -0.7, "modes": [{"frequency_cm-1": 75, "symmetry": "Eu", "allowed_in": "infrared", "gruneisen_parameter": -0.7, "slope_cm-1_per_GPa": -0.4, "kinetic_energy_and_motion": "La 77%"}, {"frequency_cm-1": 87, "symmetry": "Au", "allowed_in": "infrared", "gruneisen_parameter": -0.1, "slope_cm-1_per_GPa": -0.1, "kinetic_energy_and_motion": "La 73%, Y 19%"}, {"frequency_cm-1": 106, "symmetry": "Ag", "allowed_in": "Raman", "gruneisen_parameter": 1.1, "slope_cm-1_per_GPa": 0.9, "kinetic_energy_and_motion": "La 98%"}, {"frequency_cm-1": 119, "symmetry": "Eu", "allowed_in": "infrared", "gruneisen_parameter": 1.4, "slope_cm-1_per_GPa": 1.4, "kinetic_energy_and_motion": "La 68%, Y 27%"}, {"frequency_cm-1": 121, "symmetry": "Eg", "allowed_in": "Raman", "gruneisen_parameter": 1.5, "slope_cm-1_per_GPa": 1.5, "kinetic_energy_and_motion": "La 98%"}, {"frequency_cm-1": 128, "symmetry": "Ag", "allowed_in": "Raman", "gruneisen_parameter": 1.8, "slope_cm-1_per_GPa": 1.8, "kinetic_energy_and_motion": "La 100%"}, {"frequency_cm-1": 136, "symmetry": "Au", "allowed_in": "infrared", "gruneisen_parameter": 1.4, "slope_cm-1_per_GPa": 1.6, "kinetic_energy_and_motion": "La 78%, Y 16%"}, {"frequency_cm-1": 148, "symmetry": "Eg", "allowed_in": "Raman", "gruneisen_parameter": 1.2, "slope_cm-1_per_GPa": 1.4, "kinetic_energy_and_motion": "La 97%"}, {"frequency_cm-1": 163, "symmetry": "Au", "allowed_in": "infrared", "gruneisen_parameter": 2.1, "slope_cm-1_per_GPa": 2.7, "kinetic_energy_and_motion": "Y 71%, La 24%"}, {"frequency_cm-1": 187, "symmetry": "Ag", "allowed_in": "Raman", "gruneisen_parameter": 1.1, "slope_cm-1_per_GPa": 1.6, "kinetic_energy_and_motion": "La 97%"}, {"frequency_cm-1": 195, "symmetry": "Eu", "allowed_in": "infrared", "gruneisen_parameter": 1.93, "slope_cm-1_per_GPa": 3.0, "kinetic_energy_and_motion": "Y 59%, La 27%"}, {"frequency_cm-1": 204, "symmetry": "Eu", "allowed_in": "infrared", "gruneisen_parameter": 1.96, "slope_cm-1_per_GPa": 3.2, "kinetic_energy_and_motion": "Y 39%, O 31%, La 30%"}, {"frequency_cm-1": 204, "symmetry": "Eg", "allowed_in": "Raman", "gruneisen_parameter": 1.27, "slope_cm-1_per_GPa": 2.1, "kinetic_energy_and_motion": "La 88%"}, {"frequency_cm-1": 218, "symmetry": "Au", "allowed_in": "infrared", "gruneisen_parameter": 1.03, "slope_cm-1_per_GPa": 1.8, "kinetic_energy_and_motion": "O 43%, La 37%, Y 20%"}, {"frequency_cm-1": 235, "symmetry": "Eg", "allowed_in": "Raman", "gruneisen_parameter": 1.12, "slope_cm-1_per_GPa": 2.1, "kinetic_energy_and_motion": "O 88%"}, {"frequency_cm-1": 243, "symmetry": "Ag", "allowed_in": "Raman", "gruneisen_parameter": 1.41, "slope_cm-1_per_GPa": 2.8, "kinetic_energy_and_motion": "O 100%; stretches La–O"}, {"frequency_cm-1": 244, "symmetry": "Eu", "allowed_in": "infrared", "gruneisen_parameter": 1.27, "slope_cm-1_per_GPa": 2.5, "kinetic_energy_and_motion": "O 72%"}, {"frequency_cm-1": 267, "symmetry": "Au", "allowed_in": "infrared", "gruneisen_parameter": 2.35, "slope_cm-1_per_GPa": 5.0, "kinetic_energy_and_motion": "O 94%; stretches La–O"}, {"frequency_cm-1": 268, "symmetry": "Eu", "allowed_in": "infrared", "gruneisen_parameter": 2.15, "slope_cm-1_per_GPa": 4.6, "kinetic_energy_and_motion": "O 80%; stretches La–O"}, {"frequency_cm-1": 270, "symmetry": "Au", "allowed_in": "infrared", "gruneisen_parameter": 1.81, "slope_cm-1_per_GPa": 3.9, "kinetic_energy_and_motion": "O 53%, Y 43%; stretches Y–O and La–O"}, {"frequency_cm-1": 284, "symmetry": "Au", "allowed_in": "infrared", "gruneisen_parameter": 2.12, "slope_cm-1_per_GPa": 4.8, "kinetic_energy_and_motion": "O 94%; stretches La–O"}, {"frequency_cm-1": 284, "symmetry": "Eg", "allowed_in": "Raman", "gruneisen_parameter": 1.79, "slope_cm-1_per_GPa": 4.1, "kinetic_energy_and_motion": "O 98%; stretches La–O"}, {"frequency_cm-1": 294, "symmetry": "Ag", "allowed_in": "Raman", "gruneisen_parameter": 1.78, "slope_cm-1_per_GPa": 4.2, "kinetic_energy_and_motion": "O 99%; stretches La–O"}, {"frequency_cm-1": 301, "symmetry": "Eu", "allowed_in": "infrared", "gruneisen_parameter": 1.12, "slope_cm-1_per_GPa": 2.7, "kinetic_energy_and_motion": "O 84%"}, {"frequency_cm-1": 310, "symmetry": "Eg", "allowed_in": "Raman", "gruneisen_parameter": 1.48, "slope_cm-1_per_GPa": 3.7, "kinetic_energy_and_motion": "O 98%; stretches La–O"}, {"frequency_cm-1": 317, "symmetry": "Ag", "allowed_in": "Raman", "gruneisen_parameter": 1.28, "slope_cm-1_per_GPa": 3.3, "kinetic_energy_and_motion": "O 99%; stretches La–O"}, {"frequency_cm-1": 320, "symmetry": "Eu", "allowed_in": "infrared", "gruneisen_parameter": 1.89, "slope_cm-1_per_GPa": 4.8, "kinetic_energy_and_motion": "O 93%; stretches La–O"}, {"frequency_cm-1": 325, "symmetry": "Ag", "allowed_in": "Raman", "gruneisen_parameter": 1.03, "slope_cm-1_per_GPa": 2.7, "kinetic_energy_and_motion": "O 99%; stretches La–O"}, {"frequency_cm-1": 338, "symmetry": "Au", "allowed_in": "infrared", "gruneisen_parameter": 1.76, "slope_cm-1_per_GPa": 4.8, "kinetic_energy_and_motion": "O 92%; stretches Y–O and La–O"}, {"frequency_cm-1": 358, "symmetry": "Eg", "allowed_in": "Raman", "gruneisen_parameter": 1.55, "slope_cm-1_per_GPa": 4.5, "kinetic_energy_and_motion": "O 100%; stretches La–O"}, {"frequency_cm-1": 377, "symmetry": "Au", "allowed_in": "infrared", "gruneisen_parameter": 1.18, "slope_cm-1_per_GPa": 3.6, "kinetic_energy_and_motion": "O 93%; stretches La–O"}, {"frequency_cm-1": 392, "symmetry": "Eu", "allowed_in": "infrared", "gruneisen_parameter": 1.78, "slope_cm-1_per_GPa": 5.6, "kinetic_energy_and_motion": "O 97%; stretches Y–O and La–O"}, {"frequency_cm-1": 405, "symmetry": "Eg", "allowed_in": "Raman", "gruneisen_parameter": 1.66, "slope_cm-1_per_GPa": 5.4, "kinetic_energy_and_motion": "O 100%; stretches La–O and Y–O"}, {"frequency_cm-1": 484, "symmetry": "Au", "allowed_in": "infrared", "gruneisen_parameter": 1.09, "slope_cm-1_per_GPa": 4.2, "kinetic_energy_and_motion": "O 98%; stretches La–O"}, {"frequency_cm-1": 509, "symmetry": "Eg", "allowed_in": "Raman", "gruneisen_parameter": 1.29, "slope_cm-1_per_GPa": 5.2, "kinetic_energy_and_motion": "O 99%; stretches La–O"}, {"frequency_cm-1": 509, "symmetry": "Eu", "allowed_in": "infrared", "gruneisen_parameter": 1.24, "slope_cm-1_per_GPa": 5.1, "kinetic_energy_and_motion": "O 97%; stretches La–O"}, {"frequency_cm-1": 533, "symmetry": "Ag", "allowed_in": "Raman", "gruneisen_parameter": 1.25, "slope_cm-1_per_GPa": 5.4, "kinetic_energy_and_motion": "O 99%; stretches Y–O and La–O"}, {"frequency_cm-1": 557, "symmetry": "Ag", "allowed_in": "Raman", "gruneisen_parameter": 1.21, "slope_cm-1_per_GPa": 5.4, "kinetic_energy_and_motion": "O 99%; stretches Y–O and La–O"}], "bulk_modulus_GPa": 125, "percent_change_of_axes_for_1_percent_of_volume": {"a": 0.29, "c": 0.42}}, "structure": {"cell": {"a": 10.145, "c": 11.787}, "sites": [["La", "18f", 0.0384, 0.2661, 0.2089], ["Y", "3a", 0, 0, 0], ["Y", "3b", 0, 0, 0.5], ["O", "18f", 0.0274, 0.1845, 0.8776], ["O", "18f", 0.0303, 0.2121, 0.4056]], "relaxed_in": "r²SCAN", "starting_structure": "a calculated one from the Alexandria database"}, "ground_state": {"method": "r²SCAN", "program": "dft", "energy_above_hull_meV_per_atom": 4, "magnetic_order": "none"}, "notes_on_the_results": {"notes": ["A separate calculation of its harmonic spectrum, by frozen waves, found no imaginary mode at its own wavevectors.", "The remaining notes are on the crystal's structure and ground state.", "Learned potentials relaxed some other structures of this formula and put them higher, and DFT didn't calculate them, so one may still be lower."]}, "run_times": {"this_property": ["r²SCAN relaxation in a fixed cell, 5 runs (20 atoms, 112 k-points): from 13 s (2 steps) to 23 s (4 steps) on 16 vCPUs (AMD EPYC), summing to 85 s.", "r²SCAN DFPT Γ-point phonons with their ground state, 3 runs (20 atoms, 32 k-points): 42 to 53 s each on 16 vCPUs (AMD EPYC), summing to 2.4 min.", "Together these used 60 vCPU-minutes."]}}